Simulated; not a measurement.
{"formula": "BaAgGe", "space_group": "Imm2", "property": "relaxed structure and formation energy", "method": {"name": "r²SCAN", "program": "dft", "known_error": "On alloys and other crystals with few anions or none in our tests, it missed measured formation enthalpies by 0.05 eV per atom and volumes by 1.5% on average. Its competing phases and elements may have used one too. Put on one zero, their energies agreed within 0.13 meV per atom in nine of ten, but about one magnetic run in fifty ended in another state."}, "notes": ["A learned potential took the relaxation's first steps, and DFT finished it. No distortion of lower symmetry was looked for, except any that an order of spins or orbitals brings, so the crystal may be unstable against one.", "The hull is built from a list of measured and predicted phases of these elements, in the same method. Most of those were relaxed by a learned potential and then loosely by DFT, which in a few left the potential's cell as it was.", "In our tests the cohesive energies of 22 transition metals missed by 0.4 eV per atom on average, and a compound carries its elements' errors in proportion.", "The states at the Fermi level are averaged over about 0.1 eV.", "A label such as Ba1 counts that element's sites, in the structure's order.", "The formation energy is relative to bcc Ba, fcc Ag and diamond Ge.", "Our list of phases has no other structure of this formula, so none was compared."], "structure": {"cell": {"a": 4.879, "b": 7.833, "c": 8.323}, "sites": [["Ba", "2a", 0, 0, 0], ["Ba", "2b", 0, 0.5, 0.0842], ["Ag", "4d", 0, 0.2057, 0.3768], ["Ge", "4d", 0, 0.324, 0.7136]], "relaxed_in": "r²SCAN", "before_relaxation": {"source": "a calculated one from the Open Quantum Materials Database", "space_group": "Imm2", "cell": {"a": 4.924, "b": 7.957, "c": 8.378}, "sites": [["Ba", "2a", 0, 0, 0], ["Ba", "2b", 0, 0.5, 0.0834], ["Ag", "4d", 0, 0.2059, 0.3771], ["Ge", "4d", 0, 0.3245, 0.7133]]}}, "values": {"formation_energy_eV_per_atom": -0.478, "energy_above_hull_meV_per_atom": 33, "cohesive_energy_eV_per_atom": 3.41, "band_gap_eV": 0.0, "states_at_fermi_level_per_eV_per_atom": 0.17, "unenhanced_sommerfeld_coefficient_mJ_per_K2_per_mol_of_atoms": 0.4, "density_g_per_cm3": 6.64, "volume_Å3_per_atom": 26.51, "magnetic_order": "none", "dimensions_of_bonding": 3, "is_polar": true, "nearest_neighbours_Å": {"Ge–Ge": 2.76, "Ag–Ge": 2.8, "Ba–Ge": 3.32, "Ba–Ag": 3.35}, "neighbours": {"Ba1": "6 Ge (4 at 3.32 and 2 at 3.48 Å), 6 Ag (4 at 3.51 and 2 at 3.53 Å) and 4 Ba (2 at 3.98 and 2 at 4.23 Å)", "Ba2": "6 Ag (2 at 3.35 and 4 at 3.40 Å), 6 Ge (2 at 3.38 and 4 at 3.68 Å) and 4 Ba (2 at 3.98 and 2 at 4.23 Å)", "Ag": "3 Ge (2 at 2.80 and 1 at 2.95 Å), 1 Ag at 3.22 Å and 6 Ba at 3.35 to 3.53 Å", "Ge": "1 Ge at 2.76 Å, 3 Ag (2 at 2.80 and 1 at 2.95 Å) and 6 Ba at 3.32 to 3.68 Å"}, "lowest_mixture_of_other_formulas": [{"formula": "Ba2AgGe3", "space_group": "Fddd", "share_of_atoms": 0.667, "formation_energy_eV_per_atom": -0.621, "structure_is_by_analogy": true}, {"formula": "BaAg2", "space_group": "P6/mmm", "share_of_atoms": 0.333, "formation_energy_eV_per_atom": -0.291, "structure_is_from": "the Materials Project"}], "energy_above_that_mixture_meV_per_atom": 33}, "notes_on_the_results": {"notes": ["The BaAg₂ in the mixture lies 7 meV per atom below a measured form, which is in space group Imma (COD 2009180).", "The relaxed crystal is itself among the listed phases, one from OQMD.", "No lower state came from starting with parallel spins.", "Its electrons could fill whole bands, but these overlap the next by at least 0.94 eV."]}, "run_times": {"relaxation_and_ground_state": ["The learned potential PET-MAD, first guess at the structure, which DFT may not use (6 atoms): 12 s on 4 vCPUs (Intel Xeon).", "r²SCAN single point, 5 runs (6 atoms): from 14 s (72 k-points, spin-polarised) to 30 s (576 k-points) on 4 vCPUs (AMD EPYC), summing to 1.8 min.", "r²SCAN relaxation (6 atoms, 256 k-points, 4 steps): 22 s on 4 vCPUs (AMD EPYC).", "r²SCAN single point with band energies (6 atoms, 288 k-points, bands at 224 k-points): 22 s on 16 vCPUs (AMD EPYC).", "Together these used 15 vCPU-minutes."]}}